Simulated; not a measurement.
{"formula": "LaIrI", "space_group": "P-3m1", "property": "orbital make-up of the electronic states", "method": {"name": "r²SCAN+rVV10, with Löwdin's projections of the states", "program": "our DFT code", "known_error": "In our tests on 61 crystals, our DFT code and VASP agreed within 0.05 eV on a centre and 1 point on a share nine times in ten, but another choice of orbitals often changes a share by 10 to 60% of itself, and typically moves a centre by 0.1 eV, or by 0.3 for an early metal's d and 0.7 for a metal's p."}, "notes": ["Our DFT code projects the states on free atoms' orbitals, made orthogonal by Löwdin's method, and our own script averages over energy, so counts and shares are approximate.", "A shell's centre is the mean energy of the middle 80% of its filled states, over all its element's atoms, and its marks are the means around their 10% and 90% points. Its count includes its share of the bonds, so a formally empty shell has one too.", "Energies are from the Fermi level, and states are counted down to −12 eV, or −17 for La 5d and I 5p. A shell may have gaps between its marks, so its centre is a mean and needn't be a level. Weight in a distant band can pull a mark far out, and the centre too.", "Densities of states are of both spins, and are converged to about 5%, except beside narrow peaks and in dips. Those at the Fermi level are averaged over about 0.1 eV, so beside a steep edge they take in its tail.", "The rest of the states lies in shells that aren't named, such as most elements' outer s, or in no orbital, as between the atoms. Most metals' empty p shells aren't projected on, so their neighbours' counts and shares take in part of that weight.", "The d shell of La is wide enough to take in part of the neighbours' states, so its weight in the filled states and at the Fermi level can be too high.", "The f shell of La is empty in the free atom, so its count is mixed in from other states, and its weight in the filled states and at the Fermi level depends much on the projection.", "These states are calculated without spin–orbit coupling, which would split I 5p and Ir 5d."], "structure": {"cell": {"a": 4.368, "c": 11.534}, "sites": [["La", "2c", 0, 0, 0.1652], ["Ir", "2d", "1/3", "2/3", 0.0029], ["I", "2d", "1/3", "2/3", 0.6463]], "relaxed_in": "r²SCAN+rVV10", "starting_structure": "a calculated one from the Alexandria database"}, "values": {"filled_shells": {"La 5d": {"electrons_per_atom": 1.9, "centre_eV": -3.14, "lower_mark_eV": null, "upper_mark_eV": -1.0}, "La 4f": {"electrons_per_atom": 0.2, "centre_eV": -2.13, "lower_mark_eV": -4.2, "upper_mark_eV": -0.4}, "Ir 5d": {"electrons_per_atom": 8.0, "centre_eV": -2.8, "lower_mark_eV": -4.7, "upper_mark_eV": -0.7}, "I 5p": {"electrons_per_atom": 5.3, "centre_eV": -3.41, "lower_mark_eV": -4.4, "upper_mark_eV": -2.4}}, "states_at_the_fermi_level_per_eV_per_atom": 0.23, "mean_states_per_eV_per_atom_in_ranges_from_the_fermi_level": {"−1.5 to 0 eV": 0.64, "−0.3 to 0 eV": 0.37, "0 to 0.3 eV": 0.14, "0 to 1.5 eV": 0.55}, "shares_at_the_fermi_level_percent": {"Ir 5d": 64, "La 5d": 17, "I 5p": 6, "La 4f": 4, "the rest": 9}, "states_at_the_fermi_level_per_eV_per_atom_of_its_element": {"La 5d": 0.12, "La 4f": 0.025, "Ir 5d": 0.45, "I 5p": 0.041}}, "ground_state": {"method": "r²SCAN+rVV10", "program": "our DFT code", "energy_above_hull_meV_per_atom": 0, "magnetic_order": "none"}, "notes_on_the_results": {"notes": ["Part of La 5d lies far down, among the s bands, which pull its lower mark down to −6.3 eV, so that isn't given as a value.", "Within 1.5 eV of the Fermi level the density of states, per eV and atom and averaged over about 0.1 eV, is highest (1.43) at the upper end of that range. Within 1.5 eV of the Fermi level it is lowest (0.10) at +0.25 eV."]}, "run_times": {"this_property": ["Our DFT code, r²SCAN+rVV10 single point with density of states (6 atoms, 243 k-points, 1,734-point k-mesh for the density of states): 19 s on 16 vCPUs (Intel Xeon)."]}}